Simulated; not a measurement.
{"formula": "Li4Br3F", "space_group": "Pmn2_1", "property": "refractive index and optical absorption", "method": {"name": "r²SCAN by independent particles, moved to HSE06's gap, without excitons, local fields, phonons or spin–orbit coupling", "program": "dft", "known_error": "In our tests on 54 crystals with direct gaps over 1.2 eV, it missed the refractive index measured below the gap by 3% on average, while Abbe numbers were about a quarter too high, and absorption near the edge was often only half the measured."}, "notes": ["The onsets rest on HSE06's gap, which is too narrow in such halides, and leave out excitons, which lower a real edge and so take back part of that error. In our tests on five, that gap lay from 1.5 eV under the measured edge of absorption to 0.3 above it.", "The remaining notes are on the crystal's structure and ground state.", "The gap of a halide in r²SCAN is typically 25 to 35% too narrow, by our tests."], "caution": "Some of these results are doubtful; see the notes after them.", "values": {"refractive_index_at_long_wavelengths": 1.66, "electronic_permittivity": 2.74, "refractive_index_at_589_nm": 1.68, "refractive_index_at_589_nm_by_polarisation": {"along a": 1.67, "along b": 1.68, "along c": 1.69}, "birefringence_at_long_wavelengths": 0.012, "birefringence_at_589_nm": 0.013, "abbe_number": 41, "onset_of_direct_absorption_at_1_per_μm_eV": 6.09, "onset_above_band_gap_eV": 0.12, "onset_of_direct_absorption_at_10_per_μm_eV": 6.66, "direct_absorption_at_589_nm_per_μm": 0, "efficiency_of_an_ideal_solar_cell_0.5_μm_thick_by_direct_absorption_percent": 0.0}, "structure": {"cell": {"a": 7.778, "b": 6.76, "c": 6.184}, "sites": [["Li", "2a", 0, 0.0965, 0], ["Li", "2a", 0, 0.8188, 0.4008], ["Li", "4b", 0.2055, 0.6929, 0.9984], ["Br", "2a", 0, 0.148, 0.5892], ["Br", "4b", 0.2474, 0.3284, 0.0903], ["F", "2a", 0, 0.8257, 0.0946]], "relaxed_in": "r²SCAN", "starting_structure": "a calculated one from the Alexandria database"}, "ground_state": {"method": "r²SCAN", "program": "dft", "energy_above_hull_meV_per_atom": 48, "magnetic_order": "none"}, "notes_on_the_results": {"notes": ["Every transition is moved up by 0.58 eV, which makes the least direct gap 6.03 eV, as in HSE06. The band gap in HSE06 is 5.96 eV, and without phonons nothing is absorbed between the two.", "The transition across r²SCAN's least direct gap, at Γ, is allowed: its Kane energy 2|p|²/m is 2.01 eV, as a mean over polarisations (6.0 along a, 0.00 along b and 0.00 along c). That is summed over the 2 transitions within about 0.03 eV of the lowest. Another strong transition lies only 0.08 eV higher, and isn't counted.", "The polarisations' onsets lie close together: their spread, from where one reaches 1 per μm to where all do, is 0.07 eV.", "Up to 13 eV, the mean ε₂, smoothed by 0.1 eV, has peaks of 4.4 at 8.9 eV, 4.3 at 10.1 eV and 4.4 at 11.6 eV.", "Spin–orbit coupling, which is left out, narrows the least direct gap by 0.14 eV, and may move the onsets by as much."]}, "run_times": {"this_property": ["HSE06 single point with band energies (16 atoms, 3×3×3 k-mesh, bands at 9 k-points): 23 s on 16 vCPUs (Intel Xeon).", "r²SCAN single point with independent-particle optics (16 atoms, 54 k-points, 103 bands, k·p interpolation between the k-points): 72 s on 4 vCPUs (Intel Xeon).", "r²SCAN single point with independent-particle optics (16 atoms, 54 k-points, 1 k-point for the optics, 37 empty bands): 33 s on 4 vCPUs (Intel Xeon).", "Together these used 13 vCPU-minutes."]}}